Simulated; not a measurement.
{"formula": "IrAs3", "space_group": "Im-3", "property": "point defect", "of": {"defect": "Se on As's site"}, "method": {"name": "HSE06 supercell at one k-point, with the atoms held where r²SCAN left them after a search in PBEsol, and corrected for its size", "program": "VASP 6.6.1, with our DFT code for the band gap and the permittivities, our DFT code for the step to the valence-band top, and pydefect 0.10.1 for the correction", "known_error": "Twenty donors' levels were 0.13 eV from measured ones on average, but the eight deeper than 0.1 eV were 0.3 off and the worst 1.2. Any check of this hybrid's levels against measurement, here or in the notes, used r²SCAN's step from the supercell's highest filled level to the valence-band top. None was repeated with the hybrid's own step, which is used here. That step is calculated in our DFT code, and is taken to be the same in VASP."}, "notes": ["Charges from +1 to −1 were calculated, in a supercell of 64 atoms whose images lie 12.0 Å apart. There, at one mean-value k-point, away from Γ, VASP relaxed twelve defect structures with PBEsol, and then, with r²SCAN, the best at each charge that the defect held. A relaxation stops, often at its first step in the second functional, once it is predicted to gain under 4 meV more in the first or 8 meV in the second, and that gain is counted. One that runs out of steps may have up to 50 meV left. The size correction (after Kumagai and Oba) uses a static permittivity of 18.9, from our DFT code's perturbation theory with r²SCAN. That functional gives this crystal a direct gap of only 0.39 eV, so the permittivity is a rough one, from a coarse k-mesh that avoids the points of high symmetry.", "Only the nearest neighbours are listed, so longer bonds may be left out."], "caution": "The crystal's structure or ground state is in some doubt; see the notes after the results.", "structure": {"cell": {"a": 8.514}, "sites": [["Ir", "8c", 0.25, 0.25, 0.25], ["As", "24g", 0, 0.1451, 0.3479]], "relaxed_in": "r²SCAN", "starting_structure": "a measured one from the Crystallography Open Database"}, "values": {"host_band_gap_eV": 0.75, "stable_charges": [1, -1], "further_charges_may_be_stable": true, "transition_levels": [{"charges": "+1/-1", "above_valence_band_eV": 0.18, "below_conduction_band_eV": 0.57}]}, "ground_state": {"method": "r²SCAN", "program": "our DFT code", "energy_above_hull_meV_per_atom": 0, "magnetic_order": "none"}, "notes_on_the_results": {"notes": ["VASP then ran HSE06 on three of the defect's structures and on the perfect cell, with the atoms held. Those are the states that were stable in r²SCAN or might become so, and the hybrid hasn't tested any other charge. The valence-band top is the perfect cell's highest level, moved by HSE06's own step from its k-point to the true top, and the gap of 0.8 eV is HSE06's by our DFT code. These values leave out spin–orbit coupling, which widens the ground state's gap by 0.03 eV. The step from the perfect cell's highest filled level to the valence-band top is 1.08 eV, by two HSE06 runs in our DFT code on r²SCAN's structures: the perfect supercell at its one k-point, and the crystal's own cell on a k-mesh. Having only one k-point shifts that level, usually downwards through the exact exchange, and counting the step from it cancels that error.", "As the Fermi level rises through the gap, the defect's charge goes from +1 to −1. (+1/−1) lies 0.18 eV above the valence-band top and 0.57 eV below the conduction-band bottom. It takes more than one electron at once, but there the charge 0 lies 0.03 eV higher, so near that a negative U isn't shown.", "Counting from the valence-band top, the study from r²SCAN's energies, in the same gap, has (+1/−1) at 0.12 eV.", "At a charge of +1, it has 2 Ir at 2.47 Å and 2 As at 2.51 to 2.69 Å, where As had 2 Ir at 2.45 Å and 2 As at 2.47 to 2.59 Å. At a charge of −1, it has 1 As at 2.43 Å and 2 Ir at 2.49 Å, where As had 2 Ir at 2.45 Å and 2 As at 2.47 to 2.59 Å (of which 1 As is now 3.68 Å away), and one As atom has moved 1.1 Å away from the defect's site.", "The remaining notes are on the crystal's structure and ground state.", "In r²SCAN, a gap as narrow as this crystal's is often half the real one, or less."]}, "run_times": {"this_property": ["Our DFT code, r²SCAN single point (16 atoms, 3×3×3 k-mesh): 6 s on 4 vCPUs (AMD EPYC).", "Our DFT code, HSE06 single point (16 atoms, 4×4×4 k-mesh): 39 s on 16 vCPUs (AMD EPYC).", "Our DFT code, r²SCAN single point with band energies (16 atoms, 4×4×4 k-mesh, bands at 4 k-points): 13 s on 4 vCPUs (AMD EPYC).", "Our DFT code, r²SCAN DFPT permittivity and Born charges with their ground state (16 atoms, 3×3×3 k-mesh): 4.1 min on 16 vCPUs (AMD EPYC).", "Our DFT code, r²SCAN DFPT Γ-point phonons with their ground state (16 atoms, 3×3×3 k-mesh): 8.6 min on 16 vCPUs (AMD EPYC).", "pydefect, finite-size charge corrections, 13 runs: 2 to 3 s each on 4 vCPUs (Intel Xeon), summing to 29 s.", "Our DFT code, HSE06 single point of the perfect supercell for the step to the valence-band top (64 atoms, 1 k-point): 51 s on 16 vCPUs (Intel Xeon).", "Our DFT code, HSE06 single point with band edges for the step to the valence-band top (16 atoms, 64 k-points): 37 s on 16 vCPUs (Intel Xeon).", "Its runs, timed or not, include those on the perfect crystal, and the semilocal search for the defect's structures."]}}